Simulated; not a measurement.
{"formula": "Sm3AuO6", "space_group": "P-1", "property": "Seebeck coefficient against doping and temperature", "of": {"carriers": "electrons"}, "method": {"name": "Boltzmann equation at a constant relaxation time, on HSE06's bands without spin–orbit coupling, as our own script fitted them to its levels and r²SCAN's", "program": "Our DFT code and BoltzTraP2 26.3.1", "known_error": "In our only tests with gaps over 1 eV in r²SCAN, on three oxides and TiCoSb, whose gaps reach 2.2 eV, it fell short of all 14 measured coefficients, typically by a third. Those tests were with spin–orbit coupling."}, "notes": ["BoltzTraP2 interpolated the bands from 357 k-points that symmetry leaves distinct, and misses further points near the edges by about 1 meV.", "Each mass is that of one parabolic band with as many electrons and the same conductivity or Seebeck coefficient.", "While one sign of carrier conducts, the coefficient depends on how the relaxation time changes with energy, and not on its length. The second set of values has scattering in proportion to the density of states, which in doped crystals missed measurements by more, nearly always falling short, and sometimes had the wrong sign.", "The highest power factor is sought among the dopings of 10¹⁷ to 10²¹ per cm³ that give the coefficient the carriers' own sign, and leave the Fermi level within 0.5 eV of the gap.", "Doping only moves the Fermi level in the static crystal's bands, which is crude at 10²¹ per cm³. Phonon drag and polarons are left out, and whether the crystal can be so doped or so heated isn't calculated.", "The remaining notes are on the crystal's structure and ground state.", "Sm is calculated as trivalent, with its 4f electrons held in the core, so their moment and levels are left out. Its PAW file is pslibrary's, regenerated with an added f projector that was set by agreement with VASP.", "Sm's empty 4f level may really lie below the conduction band, and narrow the gap.", "The gap in r²SCAN is usually too narrow, unless a real 4f level lies inside it.", "The ground state's values with spin–orbit coupling are our DFT code's without it, plus the changes that VASP finds in r²SCAN, since our DFT code can't add it with our PAW files that hold 4f electrons in the core."], "caution": "Some of these results are doubtful; see the notes after them.", "structure": {"cell": {"a": 3.727, "b": 5.629, "c": 7.073, "alpha": 90.74, "beta": 103.02, "gamma": 91.11}, "sites": [["Sm", "1a", 0, 0, 0], ["Sm", "2i", 0.3896, 0.471, 0.7335], ["Au", "1b", 0, 0, 0.5], ["O", "2i", 0.1293, 0.7923, 0.2954], ["O", "2i", 0.1555, 0.3003, 0.3835], ["O", "2i", 0.4834, 0.7443, 0.9792]], "relaxed_in": "r²SCAN", "starting_structure": "a measured one from the Crystallography Open Database"}, "values": {"net_doping_per_cm3": [1e+18, 1e+19, 1e+20, 1e+21], "seebeck_coefficient_microvolt_per_K": {"300 K": [-633, -435, -237, -58], "600 K": [-692, -493, -295, -102], "900 K": [-724, -526, -328, -131]}, "seebeck_coefficient_with_scattering_by_density_of_states_microvolt_per_K": {"300 K": [-627, -429, -232, -52], "600 K": [-683, -485, -286, -90], "900 K": [-711, -513, -314, -113]}, "seebeck_coefficient_by_axis_microvolt_per_K": {"best conducting": {"300 K": [-633, -434, -236, -57], "600 K": [-691, -493, -294, -101], "900 K": [-724, -525, -327, -130]}, "second": {"300 K": [-635, -437, -239, -59], "600 K": [-694, -495, -297, -104], "900 K": [-726, -527, -329, -131]}, "third": {"300 K": [-617, -418, -221, -45], "600 K": [-678, -480, -282, -101], "900 K": [-750, -552, -356, -198]}}, "conductivity_over_relaxation_time_1e18_per_ohm_m_s": {"300 K": [0.016, 0.16, 1.6, 15], "600 K": [0.015, 0.15, 1.5, 14], "900 K": [0.014, 0.14, 1.4, 13]}, "conductivity_over_relaxation_time_by_axis_1e18_per_ohm_m_s": {"best conducting": {"300 K": [0.035, 0.35, 3.5, 32], "600 K": [0.033, 0.33, 3.3, 31], "900 K": [0.031, 0.31, 3.1, 29]}, "second": {"300 K": [0.012, 0.12, 1.2, 11], "600 K": [0.011, 0.11, 1.1, 11], "900 K": [0.011, 0.11, 1.1, 10]}, "third": {"300 K": [0.00023, 0.0023, 0.022, 0.17], "600 K": [0.00019, 0.0019, 0.019, 0.16], "900 K": [0.00018, 0.0018, 0.018, 0.17]}}, "fermi_level_above_the_conduction_band_bottom_eV": {"300 K": [-0.14, -0.08, -0.01, 0.12], "600 K": [-0.31, -0.19, -0.07, 0.11], "900 K": [-0.5, -0.33, -0.14, 0.09]}, "conductivity_mass_in_electron_masses": {"300 K": [1.8, 1.8, 1.8, 1.9], "600 K": [1.9, 1.9, 1.9, 2.0], "900 K": [2.0, 2.0, 2.0, 2.2]}, "seebeck_mass_in_electron_masses": {"300 K": [3.0, 2.9, 2.8, 2.0], "600 K": [2.3, 2.3, 2.3, 1.8], "900 K": [2.0, 2.0, 2.0, 1.7]}, "highest_power_factor_over_relaxation_time_1e10_W_per_m_K2_s": {"300 K": 9.8, "600 K": 18, "900 K": 24}, "doping_at_that_power_factor_per_cm3": {"300 K": 2e+20, "600 K": 4e+20, "900 K": 6e+20}, "seebeck_coefficient_at_that_power_factor_microvolt_per_K": {"300 K": -168, "600 K": -173, "900 K": -179}, "gap_of_these_bands_eV": 3.48}, "ground_state": {"method": "r²SCAN", "program": "our DFT code", "energy_above_hull_meV_per_atom": 0, "magnetic_order_without_4f_moments": "none"}, "notes_on_the_results": {"notes": ["The bands are r²SCAN's, corrected by a fit to HSE06's own levels at 70 k-points. Near the edges the fit misses a point that is left out of it by about 8 meV, on average.", "The bands have a gap of 3.48 eV, against a gap of 2.25 eV in r²SCAN. The 4f electrons of Sm are held in the core. That leaves out their moments, which would scatter the carriers, and their levels, which may lie in the gap and trap them.", "Within 0.3 eV of their bottom, the conduction bands have minima at the zone-boundary point k = (0, 0.5, −0.5) (one valley). Here k is in the reciprocal axes of the conventional cell. Valleys with a barrier of under 15 meV between them count as one.", "These bands leave out spin–orbit coupling, which our DFT code can't give with the PAW files that we made to hold 4f in the core. It would change the coefficient wherever it splits or moves a band's edge. In VASP's r²SCAN, the bands have a gap of 2.19 eV with it, and a gap of 2.23 eV without.", "The values without an axis are for grains of all orientations side by side. In so low a symmetry the axes are the conductivity's principal ones, which are found anew at each doping and temperature. It can conduct under 5% as well along the third as it does at best, so the coefficient there is of little use."]}, "run_times": {"this_property": ["Our DFT code, r²SCAN single point with band energies, 2 runs (10 atoms, 72 k-points): 9 s (bands at 279 k-points) and 16 s (bands at 146 k-points) on 16 vCPUs (Intel Xeon).", "Our DFT code, r²SCAN single point with band energies, 2 runs (10 atoms, 72 k-points): 11 s (bands at 35 k-points) and 12 s (bands at 22 k-points) on 4 vCPUs (Intel Xeon).", "Gaussian-process model of a hybrid's correction to the bands, 3 runs: 2 s each on 4 vCPUs (Intel Xeon), summing to 6 s.", "Our DFT code, HSE06 single point with band energies, 2 runs (10 atoms, 40 k-points, light settings): 2.5 min (bands at 28 k-points) and 3.0 min (bands at 20 k-points) on 16 vCPUs (Intel Xeon).", "BoltzTraP2, band interpolation and Boltzmann transport (10 atoms, 9 bands, 357 irreducible k-points): 5 s on 4 vCPUs (Intel Xeon).", "BoltzTraP2, band interpolation and search for valleys (10 atoms, 9 bands, 357 irreducible k-points): 2 s on 4 vCPUs (Intel Xeon).", "Together these used 96 vCPU-minutes."]}}